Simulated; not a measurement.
{"formula": "LiMoTcN3", "space_group": "P2_1/m", "property": "band gap", "method": {"name": "HSE06, without phonons or spin–orbit coupling", "program": "dft", "known_error": "In our tests HSE06 closed several narrow gaps, of up to 0.3 eV, and an optical one of 0.75 eV. A zero can also be false where the real crystal has a lower symmetry."}, "notes": ["The calculation keeps the crystal's symmetry, so it could miss a gap that needs orbitals or charges to order, or atoms to pair."], "values": {"band_gap_eV": 0.0}, "structure": {"cell": {"a": 5.448, "b": 2.862, "c": 7.853, "beta": 102.25}, "sites": [["Li", "2e", 0.0991, 0.25, 0.1567], ["Mo", "2e", 0.7417, 0.25, 0.4568], ["Tc", "2e", 0.3935, 0.25, 0.8684], ["N", "2e", 0.0642, 0.25, 0.6568], ["N", "2e", 0.5168, 0.25, 0.6441], ["N", "2e", 0.7536, 0.25, 0.9969]], "relaxed_in": "r²SCAN", "starting_structure": "a calculated one from the Alexandria database"}, "ground_state": {"method": "r²SCAN", "program": "dft", "energy_above_hull_meV_per_atom": 79, "band_gap_eV": 0.0, "magnetic_order": "none"}, "run_times": {"this_property": ["HSE06 single point with band energies (12 atoms, 120 k-points, bands at 9 k-points): 19 s on 16 vCPUs (Intel Xeon).", "HSE06 single point (12 atoms, 120 k-points): 24 s on 16 vCPUs (Intel Xeon).", "Together these used 11 vCPU-minutes."]}}